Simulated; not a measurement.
{"formula": "BeSiAs2", "space_group": "I-42d", "property": "effective masses", "method": {"name": "r²SCAN without spin–orbit coupling or phonons, as the bare bands' conductivity masses, averaged over each edge's carriers at 300 K", "program": "The DFT code and BoltzTraP2 26.3.1", "known_error": "In our tests against HSE06 with spin–orbit coupling, r²SCAN's mean masses were 8% off for the electrons of 12 semiconductors and 13% off for the holes of nine, which were mostly too light."}, "notes": ["A carrier's mass is the harmonic mean over directions.", "The distance to the next band is the least at one k-point, among the states within 0.1 eV of the edge.", "Coordinates of k are in the reciprocal axes of the conventional cell.", "The remaining notes are on the crystal's structure and ground state.", "The gap in r²SCAN is typically 20 to 30% too narrow, by our tests."], "values": {"electron_mass_mₑ": 0.34, "electron_masses_by_direction_mₑ": {"in the ab plane": 0.37, "along c": 0.3}, "electron_density_of_states_mass_mₑ": 1.0, "effective_density_of_conduction_states_at_300_K_per_cm3": 2.6e+19, "conduction_bottom_at": "near k = (0.1, 0, 1)", "distance_to_the_next_conduction_band_eV": 0.0, "hole_mass_mₑ": 0.36, "hole_masses_by_direction_mₑ": {"in the ab plane": 0.35, "along c": 0.36}, "hole_density_of_states_mass_mₑ": 1.1, "effective_density_of_valence_states_at_300_K_per_cm3": 2.7e+19, "valence_top_at": "Γ", "distance_to_the_next_valence_band_eV": 0.0}, "structure": {"cell": {"a": 5.334, "c": 10.645}, "sites": [["Be", "4a", 0, 0, 0], ["Si", "4b", 0, 0, 0.5], ["As", "8d", 0.2331, 0.25, 0.125]], "relaxed_in": "r²SCAN", "starting_structure": "a calculated one from the Materials Project"}, "ground_state": {"method": "r²SCAN", "program": "dft", "energy_above_hull_meV_per_atom": 0, "magnetic_order": "none"}, "run_times": {"this_property": ["r²SCAN single point with band energies, 2 runs (8 atoms, 75 k-points): 5 s (bands at 46 k-points) and 11 s (bands at 171 k-points) on 4 vCPUs (AMD EPYC).", "r²SCAN single point with band energies, 4 runs (8 atoms, 75 k-points): from 11 s (bands at 250 k-points) to 19 s (bands at 320 k-points) on 16 vCPUs, summing to 61 s.", "BoltzTraP2, band interpolation and Boltzmann transport (8 atoms, 7 bands, 683 irreducible k-points): 42 s on 4 vCPUs (AMD EPYC).", "Together these used 20 vCPU-minutes."]}}